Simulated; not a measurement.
{"formula": "CsGeSbBr6", "space_group": "P312", "property": "relaxed structure and formation energy", "method": {"name": "r²SCAN+rVV10", "program": "dft"}, "notes": ["A learned potential took the relaxation's first steps, and DFT finished it. No distortion of lower symmetry was looked for, except any that an order of spins or orbitals brings, so the crystal may be unstable against one.", "The values with spin–orbit coupling rest on a further run, with no atom moved. All the others leave it out.", "The hull is built from a list of measured and predicted phases of these elements, in the same method. Most of those were relaxed by a learned potential and then loosely by DFT, which in a few left the potential's cell as it was.", "Our list of phases has no other structure of this formula, so none was compared.", "The gap of a halide in r²SCAN+rVV10 is typically 25 to 35% too narrow, by our tests.", "With spin–orbit coupling a gap in r²SCAN+rVV10 is usually too narrow, so it needn't be nearer the real one than the gap without."], "values": {"formation_energy_eV_per_atom": -0.919, "energy_above_hull_meV_per_atom": 67, "cohesive_energy_eV_per_atom": 2.76, "band_gap_eV": 2.99, "gap_is_direct": false, "least_direct_gap_eV": 3.04, "density_g_per_cm3": 3.73, "volume_Å3_per_atom": 39.89, "magnetic_order": "none", "formation_energy_with_spin_orbit_eV_per_atom": -0.912, "band_gap_with_spin_orbit_eV": 2.85, "least_direct_gap_with_spin_orbit_eV": 2.9, "dimensions_of_bonding": 3, "is_polar": false, "nearest_neighbours_Å": {"Ge–Br": 2.8, "Sb–Br": 2.81, "Cs–Br": 3.56}, "neighbours": {"Cs": "6 Br at 3.56 Å [CsBr₆ octahedron, angles 80 to 100°]", "Ge": "6 Br at 2.80 Å [GeBr₆ octahedron, angles 85 to 97°]", "Sb": "6 Br at 2.81 Å [SbBr₆ octahedron, angles 85 to 97°]", "Br": "1 Ge at 2.80 Å, 1 Sb at 2.81 Å (Ge–Br–Sb 95°) and 1 Cs at 3.56 Å"}, "lowest_mixture_of_other_formulas": [{"formula": "Cs3Sb2Br9", "space_group": "P-3m1", "share_of_atoms": 0.389, "formation_energy_eV_per_atom": -1.349, "structure_is_from": "the Materials Project"}, {"formula": "GeBr2", "space_group": "P2_1/c", "share_of_atoms": 0.333, "formation_energy_eV_per_atom": -0.563, "structure_is_from": "the Materials Project"}, {"formula": "CsSb2Br7", "space_group": "P-1", "share_of_atoms": 0.278, "formation_energy_eV_per_atom": -0.985, "structure_is_by_analogy": true}], "energy_above_that_mixture_meV_per_atom": 67}, "structure": {"cell": {"a": 7.164, "c": 8.078}, "sites": [["Cs", "1a", 0, 0, 0], ["Ge", "1d", "1/3", "2/3", 0.5], ["Sb", "1f", "2/3", "1/3", 0.5], ["Br", "6l", 0.001, 0.3681, 0.2961]], "relaxed_in": "r²SCAN+rVV10", "before_relaxation": {"source": "a calculated one from the Alexandria database", "space_group": "P312", "cell": {"a": 7.355, "c": 8.187}, "sites": [["Cs", "1a", 0, 0, 0], ["Ge", "1d", "1/3", "2/3", 0.5], ["Sb", "1f", "2/3", "1/3", 0.5], ["Br", "6l", 0.001, 0.3768, 0.2976]]}}, "notes_on_the_results": {"notes": ["Through its 6 Br, Ge shares edges with 3 Sb. Through its 6 Br, Sb shares edges with 3 Ge. That count leaves out Cs.", "The formation energy is relative to bcc Cs, diamond Ge, rhombohedral Sb and solid Br₂.", "No moments survive from a start with parallel spins.", "The band gap is indirect, from M to A. The least direct gap lies at A."], "on_the_method": {"known_error": "On compounds with a large volume per atom in our tests, it missed measured formation enthalpies by 0.06 eV per atom and volumes by 1.7% on average. Its competing phases and elements may have used any of our builds. Put on one zero, their energies agreed within 0.13 meV per atom in nine of ten, but about one magnetic run in fifty ended in another state."}}, "run_times": {"relaxation_and_ground_state": ["The learned potential PET-MAD, first guess at the structure, which DFT may not use (9 atoms): 10 s on 4 vCPUs (Intel Xeon).", "r²SCAN+rVV10 single point, 2 runs (9 atoms): 7 s (24 k-points, spin-polarised) and 12 s (3×3×3 k-mesh) on 4 vCPUs.", "r²SCAN+rVV10 relaxation (9 atoms, 24 k-points, 6 steps): 17 s on 4 vCPUs (AMD EPYC).", "r²SCAN+rVV10 relaxation (9 atoms, 150 k-points, 2 steps): 16 s on 16 vCPUs (Intel Xeon).", "r²SCAN+rVV10 single point with band energies, 2 runs (9 atoms, 48 k-points): 15 s (bands at 16 k-points) and 21 s (bands at 39 k-points) on 4 vCPUs (Intel Xeon).", "r²SCAN+rVV10+SOC single point with band energies, 2 runs (9 atoms, 3×3×3 k-mesh): 9 s (bands at 10 k-points) and 12 s (with a search for the band edges over many further k-points) on 16 vCPUs (Intel Xeon).", "Together these used 15 vCPU-minutes."]}}